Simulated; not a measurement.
{"formula": "CsRbOsF6", "space_group": "P312", "property": "Mössbauer parameters", "of": {"nucleus": "189Os"}, "method": {"name": "r²SCAN", "program": "dft", "known_error": "These runs use the DFT code's usual PAW data, as the ground state did."}, "notes": ["The parameters are for atoms at rest. Velocities are for the γ ray of 36.2 keV. The coupling is eQVzz, for the ground level's tabulated quadrupole moment Q of +860 mb (Stone, IAEA, INDC(NDS)-0833, 2021).", "The hyperfine field rests on the calculated magnetic order, leaves out its orbital and dipolar parts, which can be as large, and isn't given as a value. It has hardly been tested at this nucleus, and may be several times off.", "The isomer shift is against a source of ¹⁸⁹Ir, from the density at the nucleus by a straight line that is fitted to the measured shifts of 5 sites. So few sites, none of them in an alloy, make the known error itself unsure, and three of them are complex ions, which we calculated in salts of our own choice. We haven't compared this nucleus's calculated couplings with measured ones.", "Spin–orbit coupling is left out, which can move the gradients at and beside Os. In our tests it moved some heavy elements' by next to nothing, and Bi's in Bi₂Se₃ by over half.", "The gradients are those of the magnetic state, whose order, uneven filling of the orbitals or slight distortion can give a site a gradient or an asymmetry that the structure's symmetry forbids.", "The gradient at Os depends on how its open d shell is filled, which spin–orbit coupling, left out here, can change. In our tests on four salts of Fe with nearly degenerate d orbitals, the splittings were mostly 1.6 to 3 times too large.", "The remaining notes are on the crystal's structure and ground state.", "The magnetic orders were compared without spin–orbit coupling, which is strong on Os, and can change which is lowest.", "r²SCAN can choose the wrong magnetic order, or give one to a crystal that really has none."], "caution": "The crystal's structure or ground state is in some doubt; see the notes after the results.", "structure": {"cell": {"a": 6.516, "c": 5.696}, "sites": [["Cs", "1a", 0, 0, 0], ["Rb", "1d", "1/3", "2/3", 0.5], ["Os", "1f", "2/3", "1/3", 0.5], ["F", "6l", 0.4206, 0.0889, 0.6978]], "relaxed_in": "r²SCAN", "starting_structure": "a calculated one from the Alexandria database"}, "values": {"sites": {"Os": {"isomer_shift_mm_per_s": 1.56, "quadrupole_coupling_mm_per_s": 32.77, "Vzz_1e21_V_per_m2": 46.0, "asymmetry": 0.12, "Vzz_axis": "at 44° to its shortest bond (to F)", "contact_hyperfine_field_T": null}}}, "ground_state": {"method": "r²SCAN", "program": "dft", "energy_above_hull_meV_per_atom": 67, "magnetic_order": "ferromagnetic", "kind_of_order_is_decided_in_this_method": false}, "notes_on_the_results": {"notes": ["At Os the calculation gives a contact hyperfine field of −95.5 T, counted as positive along the crystal's net spin moment.", "By Löwdin's projections in the DFT code, Os's d orbitals hold 5.71 electrons, and dxy + dx²−y² − (dxz + dyz)/2 − dz² is +0.73, with z along the axis of Vzz. These counts move charge from anions to cations, so they compare only between sites with like neighbours, and to about 0.03 electron. A positive imbalance makes Vzz more positive, but uneven p orbitals, which aren't counted, often outweigh it.", "The remaining notes are on the crystal's structure and ground state.", "The magnetic order is undecided, since the lowest states are too close to rank with confidence.", "A distortion to a lower symmetry strains the crystal by up to 0.6% and shifts atoms by up to 0.05 Å, which is averaged out in the structure that is given.", "Without a U, the gap in r²SCAN of a compound with moments on an open d shell can be several times too narrow.", "By the formula's charges, its Os has four 5d electrons, and in an octahedron spin–orbit coupling usually leaves such an ion with no moment (J = 0). So the real crystal may well have no moments on Os, and no order of them. In our tests K₂OsBr₆ and Ba₂YIrO₆ kept their moments even with the coupling, though both are really non-magnetic (Warzanowski et al., doi:10.1103/PhysRevB.108.125120, 2023; and Hammerath et al., arXiv:1707.06027, 2017)."]}, "run_times": {"this_property": ["r²SCAN single point with electric field gradients (9 atoms, 192 k-points, spin-polarised): 73 s on 4 vCPUs (Intel Xeon).", "r²SCAN single point (9 atoms, 192 k-points, spin-polarised): 35 s on 16 vCPUs (Intel Xeon).", "Together these used 14 vCPU-minutes."]}}